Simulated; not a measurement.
{"formula": "ZnGeN2", "space_group": "Pna2_1", "property": "relaxed structure and ground state", "method": {"name": "vdW-DF-cx", "program": "VASP 6.6.1", "in_general": "The crystal is relaxed with density functional theory in VASP, a plane-wave PAW code, using vdW-DF-cx, a nonlocal van der Waals functional, with spin. DFT starts from a learned potential's guess (PET-MAD or PET-OMat) where that lies near the starting structure, and from the starting structure too where the guess goes far. A few collinear magnetic orders are tried wherever a moment survives, and the relaxation keeps the starting symmetry unless such an order lowers it. All this is at 0 K, for perfectly ordered crystals, without zero-point energy, spin–orbit coupling or a Hubbard U. VASP gives the energies, forces and stresses, and our own optimiser moves the atoms and the cell, with the stress corrected for the finite cutoff."}, "structure": {"cell": {"a": 5.453, "b": 6.424, "c": 5.2}, "sites": [["Zn", "4a", 0.0838, 0.1247, 0], ["Ge", "4a", 0.0771, 0.6254, 0.0003], ["N", "4a", 0.0671, 0.6111, 0.3598], ["N", "4a", 0.0969, 0.1392, 0.3909]], "relaxed_in": "vdW-DF-cx", "starting_structure": "a measured one from the Crystallography Open Database", "before_relaxation": {"space_group": "Pna2_1", "cell": {"a": 5.454, "b": 6.441, "c": 5.194}, "sites": [["Zn", "4a", 0.083, 0.12, 0], ["Ge", "4a", 0.083, 0.625, 0], ["N", "4a", 0.07, 0.615, 0.365], ["N", "4a", 0.095, 0.14, 0.385]]}}, "values": {"volume_Å3_per_atom": 11.38, "density_g_per_cm3": 6.05, "formation_energy_eV_per_atom": -0.327, "band_gap_eV": 1.82, "least_direct_gap_eV": 1.82, "magnetic_order": "none"}, "measured": ["Measured at an unlisted temperature: a = 5.454 Å, b = 6.441 Å and c = 5.194 Å (Wintenberger et al., Materials Research Bulletin 8, 1049, 1973; COD 1528213). The relaxed volume is 0.2% smaller. In the measured cell, the relaxed fractional coordinates put every atom within 0.05 Å of its measured place."], "notes_on_the_results": {"notes": ["Relaxed ZnGeN₂: space group Pna2_1, 16 atoms in the primitive cell, 11.38 Å³ per atom, 6.05 g/cm³", "Neighbours: Zn has 4 N (1 at 2.02 and 3 at 2.04 Å) [ZnN₄ tetrahedron, angles 107 to 114°]. Ge has 4 N (1 at 1.86 and 3 at 1.87 Å) [GeN₄ tetrahedron]. N1 has 2 Ge at 1.86 and 1.87 Å and 2 Zn at 2.02 and 2.04 Å. N2 has 2 Ge at 1.87 Å and 2 Zn at 2.04 Å. The shortest Zn–Ge distance is 3.13 Å, Ge–Ge 3.16 Å and Zn–Zn 3.17 Å.", "Formation energy: −0.327 eV per atom, from hcp Zn (space group P6_3/mmc), Ge (space group Fd-3m) and N₂ molecules.", "Magnetism: no moments survive from a start with parallel spins.", "Band gap (vdW-DF-cx): 1.82 eV, direct, at Γ."]}, "run_times": {"this_calculation": ["VASP, vdW-DF-cx single point, 2 runs (16 atoms): 48 s (36 k-points, spin-polarised, light settings) and 1.7 min (120 k-points) on 32 vCPUs (AMD EPYC).", "The learned potential PET-OMat, finite-difference Hessian to precondition DFT's relaxation (16 atoms): 11 s on 4 vCPUs (AMD EPYC).", "VASP, vdW-DF-cx relaxation (16 atoms, 36 k-points, 3 steps): 1.9 min on 32 vCPUs (AMD EPYC).", "VASP, vdW-DF-cx single point with band energies (16 atoms, 54 k-points, bands at 97 k-points): 1.9 min on 32 vCPUs (AMD EPYC).", "Together these used 3.4 vCPU-hours."]}}